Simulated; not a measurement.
{"formula": "Y2Rh4Ga3Al", "space_group": "P-4m2", "property": "Bader charges", "method": {"name": "r²SCAN, with Bader's analysis of the density", "program": "our DFT code", "known_error": "In our tests on over 100 crystals, our DFT code's and VASP's mean charges of an element differed by 0.01 e in the median, and by about 0.3 e at most, in perchlorates, where our DFT code's match a calculation with all the electrons."}, "notes": ["Sites are numbered by element in the order of the structure's list, and are given only where an element's atoms differ by 0.05 e or more.", "A Bader charge is not an oxidation state: in a salt it's usually smaller, and in an alloy it also counts how the atoms share the space.", "Our own script averages the atoms' charges, and gives any maximum of the density on a bond between two like atoms of a non-metal or metalloid to those atoms.", "Electrons between the atoms, as in an electride, count as an atom's unless the density has a maximum there."], "structure": {"cell": {"a": 4.22, "c": 9.952}, "sites": [["Y", "2g", 0, 0.5, 0.2354], ["Rh", "1a", 0, 0, 0], ["Rh", "1b", 0.5, 0.5, 0], ["Rh", "2g", 0, 0.5, 0.6294], ["Ga", "1c", 0.5, 0.5, 0.5], ["Ga", "2g", 0, 0.5, 0.8738], ["Al", "1d", 0, 0, 0.5]], "relaxed_in": "r²SCAN", "starting_structure": "a calculated one from the Alexandria database"}, "values": {"mean_charges_e": {"Y": 1.82, "Rh": -1.45, "Ga": 0.17, "Al": 1.66}, "charges_of_unlike_sites_e": {"Rh1": -0.94, "Rh2": -0.94, "Rh3": -1.96, "Ga1": 0.22, "Ga2": 0.14}, "mean_basin_volumes_Å3": {"Y": 15.6, "Rh": 23.3, "Ga": 14.8, "Al": 8.3}}, "ground_state": {"method": "r²SCAN", "program": "our DFT code", "energy_above_hull_meV_per_atom": 61, "magnetic_order": "none"}, "run_times": {"this_property": ["Our DFT code, r²SCAN single point with Bader charges (10 atoms, 486 k-points): 78 s on 4 vCPUs (Intel Xeon)."]}}